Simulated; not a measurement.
{"formula": "MgZn7Se8", "space_group": "F-43m", "property": "point defect", "of": {"defect": "Al on Mg's site"}, "method": {"name": "r²SCAN supercell at one k-point, searched from several starting structures in PBEsol, corrected for its size, and set against HSE06's band edges, with the energies of the states that are stable or nearly so from a larger supercell of 128 atoms", "program": "VASP 6.6.1, with our DFT code for the band edges and the permittivity, and pydefect 0.10.1 for the correction", "known_error": "Twenty donors' levels were 0.15 eV from measured ones on average, but the seven deeper than 0.1 eV were 0.4 off and the worst 1.4; formation energies were 0.5 eV off for Schottky and Frenkel pairs, nearly all in halides, and a like calculation of neutral oxygen vacancies was 0.8 eV off; those tests had no larger supercell."}, "notes": ["Charges from +1 to −1 were calculated, in a supercell of 64 atoms whose images lie 11.4 Å apart. There, at one mean-value k-point, away from Γ, VASP relaxed eight defect structures with PBEsol, and then, with r²SCAN, the best at each charge that the defect held. A relaxation stops, often at its first step in the second functional, once it is predicted to gain under 4 meV more in the first or 8 meV in the second, and that gain is counted. One that runs out of steps may have up to 50 meV left. The size correction (after Kumagai and Oba) uses a static permittivity of 9.1.", "The remaining notes are on the crystal's structure and ground state.", "The gap in r²SCAN is typically 20 to 30% too narrow, by our tests."], "caution": "Some of these results are doubtful; see the notes after them.", "structure": {"cell": {"a": 11.402}, "sites": [["Mg", "4a", 0, 0, 0], ["Zn", "4b", 0.5, 0.5, 0.5], ["Zn", "24g", 0, 0.25, 0.25], ["Se", "16e", 0.128, 0.128, 0.128], ["Se", "16e", 0.6251, 0.6251, 0.6251]], "relaxed_in": "r²SCAN", "starting_structure": "an ordered model of a disordered alloy, made by putting other elements into a structure from the Materials Project or the Crystallography Open Database and relaxing it with the learned potential PET-OMat"}, "values": {"host_band_gap_eV": 2.49, "stable_charges": [1, 0], "transition_levels": [{"charges": "+1/0", "above_valence_band_eV": 2.47, "below_conduction_band_eV": 0.02, "kind": "shallow donor"}], "formation_energy_with_fermi_level_at_valence_band_top_eV": {"+1": -1.8, "0": 0.66}, "formation_energy_with_fermi_level_in_mid_gap_eV": -0.56, "growth_for_these_energies": {"favours_the_defect": "most", "chemical_potentials_from_elements_at_0_K_eV": {"Al": -0.07, "Mg": -1.24}, "in_equilibrium_with": ["the phases into which the crystal would decompose, in its place", "elemental Zn", "solid ZnSe from the Materials Project", "solid ZnAl₂Se₄ from the Materials Project"]}}, "ground_state": {"method": "r²SCAN", "program": "our DFT code", "energy_above_hull_meV_per_atom": 9, "magnetic_order": "none"}, "notes_on_the_results": {"notes": ["Aligned by the mean electrostatic potential, HSE06's valence-band top lies 0.33 eV below r²SCAN's, and its conduction-band bottom 0.20 eV above r²SCAN's, whose gap is 1.95 eV with the supercell's settings. Unless it is said below, a deep level stays put while those edges move, so its depth changes by that edge's shift.", "With r²SCAN, VASP also relaxed the states that are stable or nearly so in a larger supercell, of 128 atoms whose images lie 16.1 Å apart, and corrected them likewise. That changed their energies by +0.03 eV at +1. The results include those changes, while the structures and any other state's energy are the first cell's. Counting from the valence-band top, the first cell alone gave (+1/0) shallow, about 0.024 eV from the conduction-band bottom by a hydrogen-like model.", "The level (+1/0) is shallow: no deeper state of its electron was found by a search that began in PBEsol, and a hydrogen-like model with a calculated band mass of 0.14 free-electron masses binds it by roughly 0.024 eV.", "At a charge of +1, it has 4 Se at 2.41 Å, where Mg had 4 Se at 2.53 Å.", "These energies put the crystal 9 meV per atom above its competing phases of other formulas, which is within the functional's error, so it is taken as level with them, which narrows the chemical potentials' range or fixes them.", "At a charge of −1 the extra electrons spread widely from each of the search's usual starting structures that settled in PBEsol, whose conduction band lies too low. So three distorted starting structures were relaxed again at a k-point where that band lies 0.82 eV higher. The lowest structure that kept those electrons localised was relaxed in r²SCAN at the usual k-point, and kept them there too.", "With the Fermi level at the valence-band top, the formation energy is 4.49 eV at a charge of −1. By these runs that charge is never stable, and in a larger cell the defect may not keep it.", "With the Fermi level less than 1.80 eV above the valence-band top its energy is below zero, so it would form until it had pushed the Fermi level back.", "Only the nearest neighbours are listed, so longer bonds may be left out. HSE06 often makes so wide a gap too narrow, by a few tenths of an eV or, in the widest, by over 2 eV, so levels may lie further from one edge or both than is given, and one just inside the true gap may be missed. The edges' error also passes into the formation energies of charged states, and of those with a shallow or localised carrier."]}, "run_times": {"this_property": ["Our DFT code, r²SCAN single point (16 atoms, 3×3×3 k-mesh): 11 s on 4 vCPUs (AMD EPYC).", "Our DFT code, HSE06 single point with band energies (16 atoms, 3×3×3 k-mesh, bands at 1 k-point): 47 s on 16 vCPUs (AMD EPYC).", "Our DFT code, r²SCAN single point with band energies (16 atoms, 4×4×4 k-mesh, bands at 4 k-points): 15 s on 4 vCPUs (AMD EPYC).", "Our DFT code, r²SCAN DFPT Γ-point phonons, permittivity and Born charges with their ground state (16 atoms, 4×4×4 k-mesh, further k-points of its own for the field's response): 81 s on 16 vCPUs (AMD EPYC).", "pydefect, finite-size charge corrections, 9 runs: 2 to 4 s each on 4 vCPUs (AMD EPYC), summing to 27 s.", "Its runs, timed or not, include those on the perfect crystal, and any on an element, but not those behind its hull of competing phases."]}}